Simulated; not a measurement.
{"formula": "RbUNbO6", "space_group": "Imma", "property": "Bader charges", "method": {"name": "r²SCAN, with Bader's analysis of the density", "program": "our DFT code", "known_error": "In our tests on over 100 crystals, our DFT code's and VASP's mean charges of an element differed by 0.01 e in the median, and by about 0.3 e at most, in perchlorates, where our DFT code's match a calculation with all the electrons."}, "notes": ["Sites are numbered by element in the order of the structure's list, and are given only where an element's atoms differ by 0.05 e or more.", "A Bader charge is not an oxidation state: in a salt it's usually smaller, and in an alloy it also counts how the atoms share the space.", "Our own script averages the atoms' charges, and gives any maximum of the density on a bond between two like atoms of a non-metal or metalloid to those atoms.", "The values leave out spin–orbit coupling.", "The remaining notes are on the crystal's structure and ground state.", "Where empty 5f levels set the gap, that in r²SCAN can be far narrower than a hybrid functional's, and we haven't tested it against measurement.", "With spin–orbit coupling a gap in r²SCAN is usually too narrow, so it needn't be nearer the real one than the gap without."], "structure": {"cell": {"a": 7.437, "b": 7.843, "c": 10.722}, "sites": [["Rb", "4e", 0, 0.25, 0.6012], ["U", "4a", 0, 0, 0], ["Nb", "4c", 0.25, 0.25, 0.25], ["O", "4e", 0, 0.25, 0.3049], ["O", "4e", 0, 0.25, 0.9254], ["O", "16j", 0.1969, 0.0688, 0.1247]], "relaxed_in": "r²SCAN", "starting_structure": "a calculated one from the Alexandria database"}, "values": {"mean_charges_e": {"Rb": 0.93, "U": 3.04, "Nb": 2.93, "O": -1.15}, "charges_of_unlike_sites_e": {"O1": -1.2, "O2": -1.12, "O3": -1.14}, "mean_basin_volumes_Å3": {"Rb": 31.4, "U": 14.2, "Nb": 8.9, "O": 16.6}}, "ground_state": {"method": "r²SCAN", "program": "our DFT code", "energy_above_hull_meV_per_atom": 31, "magnetic_order": "none"}, "run_times": {"this_property": ["Our DFT code, r²SCAN single point with Bader charges (18 atoms, 5×5×5 k-mesh): 43 s on 4 vCPUs (Intel Xeon)."]}}